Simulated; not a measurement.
{"formula": "Sc2PtZn", "space_group": "P4/mmm", "property": "relaxed structure and formation energy", "method": {"name": "r²SCAN", "program": "our DFT code", "known_error": "On alloys and other crystals with few anions or none in our tests, it missed measured formation enthalpies by 0.05 eV per atom and volumes by 1.5% on average. Its competing phases and elements may have used any of our builds. Put on one zero, their energies agreed within 0.13 meV per atom in nine of ten, but about one magnetic run in fifty ended in another state."}, "notes": ["A learned potential took the relaxation's first steps, and DFT finished it. No distortion of lower symmetry was looked for, except any that an order of spins or orbitals brings, so the crystal may be unstable against one.", "The values with spin–orbit coupling rest on a further run, with no atom moved. All the others leave it out. In our tests on six compounds, our DFT code and VASP differed by 0.01 eV per atom on average in the coupling's effect on the formation energy.", "The hull is built from a list of measured and predicted phases of these elements, in the same method. Most of those were relaxed by a learned potential and then loosely by DFT, which in a few left the potential's cell as it was.", "In our tests the cohesive energies of 22 transition metals missed by 0.4 eV per atom on average, and a compound carries its elements' errors in proportion.", "The states at the Fermi level are averaged over about 0.1 eV.", "The formation energy is relative to hcp Sc (ferromagnetic in r²SCAN, unlike the real metal; the moments lower that metal by about 40 meV per Sc atom), fcc Pt and hcp Zn."], "values": {"formation_energy_eV_per_atom": -0.884, "energy_above_hull_meV_per_atom": 8, "cohesive_energy_eV_per_atom": 4.69, "band_gap_eV": 0.0, "states_at_fermi_level_per_eV_per_atom": 0.54, "unenhanced_sommerfeld_coefficient_mJ_per_K2_per_mol_of_atoms": 1.26, "density_g_per_cm3": 8.06, "volume_Å3_per_atom": 18.04, "magnetic_order": "none", "formation_energy_with_spin_orbit_eV_per_atom": -0.873, "band_gap_with_spin_orbit_eV": 0.0, "states_at_fermi_level_with_spin_orbit_per_eV_per_atom": 0.54, "dimensions_of_bonding": 3, "is_polar": false, "nearest_neighbours_Å": {"Sc–Pt": 2.84, "Sc–Zn": 2.89}, "neighbours": {"Sc": "4 Pt at 2.84 Å, 4 Zn at 2.89 Å and 6 Sc (1 at 3.19, 4 at 3.32 and 1 at 3.36 Å)", "Pt": "8 Sc at 2.84 Å, 2 Zn at 3.27 Å and 4 Pt at 3.32 Å", "Zn": "8 Sc at 2.89 Å, 2 Pt at 3.27 Å and 4 Zn at 3.32 Å"}, "lowest_mixture_of_other_formulas": [{"formula": "Sc3PtZn2", "space_group": "P-3m1", "share_of_atoms": 0.5, "formation_energy_eV_per_atom": -0.74, "structure_is_from": "Alexandria"}, {"formula": "Sc3Pt2Zn", "space_group": "P-3m1", "share_of_atoms": 0.5, "formation_energy_eV_per_atom": -1.042, "structure_is_by_analogy": true}], "energy_above_that_mixture_meV_per_atom": 7}, "structure": {"cell": {"a": 3.32, "c": 6.545}, "sites": [["Sc", "2g", 0, 0, 0.2435], ["Pt", "1c", 0.5, 0.5, 0], ["Zn", "1d", 0.5, 0.5, 0.5]], "relaxed_in": "r²SCAN", "before_relaxation": {"source": "a calculated one from the Open Quantum Materials Database", "space_group": "P4/mmm", "cell": {"a": 3.336, "c": 6.576}, "sites": [["Sc", "2g", 0, 0, 0.2434], ["Pt", "1c", 0.5, 0.5, 0], ["Zn", "1d", 0.5, 0.5, 0.5]]}}, "notes_on_the_results": {"notes": ["The crystal lies 8 meV per atom above another structure of this formula, one from the Materials Project in space group Fm-3m. That structure has a formation energy of −0.891 eV per atom and 18.0 Å³ per atom, and is listed with 4 atoms in its primitive cell. On its own mesh of k-points, that structure's gap is zero in r²SCAN.", "No lower state came from starting with parallel or opposed spins."]}, "run_times": {"relaxation_and_ground_state": ["The learned potential PET-MAD, first guess at the structure, which DFT may not use (4 atoms): 10 s on 4 vCPUs (AMD EPYC).", "Our DFT code, r²SCAN single point, 12 runs: from 4 s (4 atoms, 432 k-points, spin-polarised, light settings) to 22 s (8 atoms, 256 k-points, spin-polarised, light settings) on 4 vCPUs (Intel Xeon), summing to 2.2 min.", "Our DFT code, r²SCAN relaxation (4 atoms, 512 k-points, 5 steps): 14 s on 4 vCPUs (Intel Xeon).", "Our DFT code, r²SCAN relaxation (4 atoms, 2,744 k-points, 5 steps): 5 s on 16 vCPUs (AMD EPYC).", "Our DFT code, r²SCAN single point with band energies (4 atoms, 576 k-points, bands at 269 k-points): 6 s on 4 vCPUs (Intel Xeon).", "Our DFT code, r²SCAN single point with density of states (4 atoms, 2,000 k-points): 19 s on 4 vCPUs (Intel Xeon).", "Our DFT code, r²SCAN+SOC single point with density of states (4 atoms, 2,000 k-points): 14 s on 16 vCPUs (Intel Xeon).", "Together these used 17 vCPU-minutes."]}}